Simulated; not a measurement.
{"material": "perovskite SrTiO₃ with 2 Y for Sr and 1 Sr vacancy in 8 formula units, in the lowest arrangement found, stress-free", "wanted": "its permittivity, soft modes and gap, as a capacitor's dielectric", "series": ["perovskite SrTiO₃ with 2 M for Sr and 1 Sr vacancy in 8 formula units, in the lowest arrangement found, stress-free: M changes", "perovskite SrTiO₃ with n times 2 Y for Sr and 1 Sr vacancy, in the lowest arrangement found, stress-free: the share changes", "perovskite ATiO₃ with 2 Y for A and 1 A vacancy in 8 formula units, in the lowest arrangement found, stress-free: A changes", "perovskite SrMO₃ with 2 Y for Sr and 1 Sr vacancy in 8 formula units, in the lowest arrangement found, stress-free: M changes"], "method": "Plane-wave PAW DFT in VASP 6.6.1 (a patched build, r10), at 0 K and without spin, in a neutral periodic cell, Sr₅Y₂Ti₈O₂₄. It has a cutoff of 600 eV, mostly the GW potentials, a correction for Pulay stress, and 8 k-points, moved a quarter of a step off Γ. The learned potential PET-MAD relaxed all 6 distinct arrangements of the added and missing atoms. It then searched for distortions from 190 shaken starts, and PBEsol relaxed its lowest 3 minima and went on from the lowest. The arrangements had two searches, of which the second and longer favoured symmetric ones, and replaced the first only if PBEsol put it 3 meV per formula unit lower. Each functional relaxed the atoms and the lattice itself, and went on downhill wherever a vibration at Γ was unstable, alone or with a strain, whose stiffness was taken from the learned potential. So only distortions with this cell's period were tried. Force constants are by central differences: along all 114 directions in PBEsol, and along the soft and polar ones (17 in r²SCAN+rVV10 and 17 in the LDA) in the others, with PBEsol's between the rest. Optical permittivities and Born charges are by perturbation theory, which VASP doesn't have for meta-GGAs. So each permittivity that is labelled r²SCAN+rVV10 has that functional's structure and forces, but PBEsol's optical part and Born charges on that structure. For fields of 1 MV/cm, the atoms are relaxed at fixed strain under the field's forces on their zero-field Born charges, with the symmetry that the field leaves. Gaps are on a finer mesh through Γ. A hybrid's is for the r²SCAN+rVV10 structure, as PBEsol's gap there plus the hybrid's change from it on a coarse mesh. The dielectric-dependent hybrid is PBE0 with its share of exact exchange set to 1 over PBEsol's mean optical permittivity there.", "definitions": "Permittivities are relative and at fixed strain, for one domain with classical ions at 0 K, and have no part from moving walls, hopping defects or carriers. a, b and c are the conventional axes of the ideal perovskite structure, as this cell deforms them. Where it shears them, values along a, b and c are along the three perpendicular directions that lie nearest to them. A mean is a third of the trace. A numerical range is for every force constant being 0.1 eV/Å² stiffer or softer, and a permittivity is given as over a value where a direction that carries a dipole is too flat to resolve. The permittivity between two fields is the change in electric displacement over the change in field, each applied to the relaxed cell. An axis's soft mode is the lowest transverse vibration that gives at least a tenth of the ions' permittivity along it, or else the one that gives most. Where several give about a tenth, a slight change in the forces can change which that is. A negative frequency is an imaginary one. A polar distortion is one that allows a polarisation which the ions on their ideal sites wouldn't, and may be only a dopant's off-centring. Shifts are from the nearest ideal sites, less the anions' mean shift. Their polarisation has no part from the electrons, and includes that of the atoms that move around a dopant or vacancy, which isn't ferroelectricity. Space groups hold within 0.012 Å, and coordinations are Hoppe's effective ones. A cell's framework is the bonds of the cations on Ti's sites, up to 1.3 times each one's mean length. The cell counts as its phase while it keeps most of the ideal framework's bonds, gains few others, and keeps roughly its shape, so it may be tilted, distorted, or rebuilt around a dopant.", "known_errors": ["Against measurements, where the first method is judged by marks that were set beforehand. In these checks alone, a cell with any polar distortion counts as having a 1/ε of 0, since none of the measured crystals is ferroelectric.", "1/ε of titanates and KTaO₃ at room temperature, in r²SCAN+rVV10, PBEsol and the LDA: 5 values are off by a mean 46%, 61% and 32%, or with signs −43%, −61% and −12% (mark 20%). That misses. Scored again afterwards, with each polar cell's own permittivity: 5 values are off by a mean 36%, 42% and 32%, or with signs −33%, −41% and −12%.", "1/ε of rutile, titanates and BaZrO₃ under 50 K, in r²SCAN+rVV10, PBEsol and the LDA: 6 values are off by a mean 32%, 49% and 31%, or with signs −27%, −49% and −2.7% (mark 20%). That misses.", "1/ε between undoped oxides or their axes, in r²SCAN+rVV10, PBEsol and the LDA: 20 changes are off by 23%, 24% and 26% of their mean size (mark 50%); the sign is right in 20, 20 and 20 of 20 (mark 80%). That passes. Scored again afterwards, with each polar cell's own permittivity: 20 changes are off by 24%, 26% and 26% of their mean size; the sign is right in 20, 19 and 20 of 20.", "1/ε with doping or alloying, in rutile, perovskites and MgO, where Al in rutile has only a sign, in r²SCAN+rVV10, PBEsol and the LDA: 7 changes are off by 132%, 122% and 136% of their mean size (mark 50%); the sign is right in 8, 5 and 7 of 10 (mark 80%). That misses. Scored again afterwards, with each polar cell's own permittivity: 7 changes are off by 62%, 72% and 63% of their mean size; the sign is right in 8, 6 and 7 of 10.", "Whether a crystal, alloy or strained film is ferroelectric when cold, in r²SCAN+rVV10, PBEsol and the LDA: it's right in 17, 15 and 17 of 19 (mark 80%). That passes.", "SrTiO₃'s permittivity between ±1 MV/cm at room temperature, from a fit that is probably extrapolated, and which of two directions in rutile a field lowers more, in r²SCAN+rVV10, PBEsol and the LDA: 1 value is off by 39%, 54% and 17%, or with signs 39%, 54% and 17% (mark 30%); the sign is right in 1, 1 and 1 of 1 (mark 100%). That misses.", "Undoped oxides' soft modes at room temperature, in r²SCAN+rVV10, PBEsol and the LDA: 11 values are off by a mean 17%, 27% and 15%, or with signs −14%, −27% and −9% (mark 15%). That misses.", "Undoped oxides' lattice constants at room temperature, in r²SCAN+rVV10, PBEsol and the LDA: 12 values are off by a mean 0.2%, 0.3% and 1.2%, or with signs −0.2%, −0.3% and −1.2% (mark 0.5%). That passes.", "Undoped oxides' optical permittivity, which for the first method is PBEsol's on its structure, in r²SCAN+rVV10, PBEsol and the LDA: 7 values are off by a mean 15%, 16% and 15%, or with signs 15%, 16% and 15% (mark 10%). That misses.", "Undoped oxides' gaps, mostly optical ones, in HSE06, the dielectric-dependent hybrid, r²SCAN+rVV10, PBEsol and the LDA: 18 values are off by a mean 8%, 6%, 29%, 42% and 40%, or with signs −2.6%, 3.0%, −29%, −42% and −40% (mark 10%); 11 changes are off by 38%, 20%, 38%, 48% and 43% of their mean size (mark 50%); the sign is right in 10, 11, 10, 9 and 10 of 11 (mark 80%). That passes.", "Undoped SrTiO₃ is slightly ferroelectric here in r²SCAN+rVV10 and PBEsol, but not in the LDA, so a change that undoes this can raise its permittivity. The real crystal isn't polar even when cold, because of its ions' quantum motion, which is left out here.", "A ferroelectric cell's permittivity is that of one frozen domain. So a dopant or strain that makes it more polar can lower it here, and yet raise it at room temperature, by bringing the Curie point nearer. No such permittivity has a check against measurements.", "A finer k-mesh moved a soft mode's force constant by up to 0.1 eV/Å² in rutile, anatase and SrTiO₃, which is about 3% of a permittivity of 100, and 30% of one of 1,000. Equivalent axes can differ by as much. Four cases were repeated whole on finer meshes, which moved their gaps by under 1%.", "In the first 63 repeats in Quantum ESPRESSO, with other potentials, PBEsol's 1/ε differed by a median 3%. Soft crystals differed more: KTaO₃'s permittivity was about 330 here and 2,500 there, and BaO's 109 and 75.", "A doped cell is one arrangement, and not an average over them. So the arrangement, and the cell's shape, can decide the sign of a change, and of a trend with the share.", "The learned potential slightly favours polar forms. Of the first 135 cells that were searched again from another seed, two ended lower, by 1 and 4 meV per formula unit. "], "doubts": ["Some of these results are doubtful; see the notes after them."], "static_permittivity_along_a_b_c": {"r²SCAN+rVV10": [23.6, 76.2, 80.1], "PBEsol": [23.4, 76.4, 81.6], "LDA": [26.2, 73.3, 77.1]}, "mean_static_permittivity": {"r²SCAN+rVV10": 60.0, "PBEsol": 60.5, "LDA": 58.8}, "optical_permittivity_along_a_b_c": {"PBEsol on the r²SCAN+rVV10 structure": [5.17, 6.05, 6.06], "PBEsol": [5.13, 6.0, 6.02], "LDA": [5.31, 6.14, 6.16]}, "along c (the most polarisable axis in PBEsol)": {"static_permittivity's_numerical_range": {"r²SCAN+rVV10": [77.5, 83.0], "PBEsol": [78.7, 84.8], "LDA": [74.7, 79.7]}, "permittivity_between_fields_of_±1_MV_per_cm": {"r²SCAN+rVV10": 76.7, "PBEsol": 78.1, "LDA": 74.4}, "polarisation_gained_in_each_field_uC_per_cm2": {"r²SCAN+rVV10": [6.71, 6.71], "PBEsol": [6.83, 6.83], "LDA": [6.5, 6.5]}, "energy_stored_in_each_field_J_per_cm3": {"r²SCAN+rVV10": [3.26, 3.26], "PBEsol": [3.31, 3.31], "LDA": [3.18, 3.18]}}, "soft_mode_along_a_b_c_per_cm": {"r²SCAN+rVV10": [171, 97, 98], "PBEsol": [158, 89, 90], "LDA": [173, 94, 96]}, "its_share_of_the_ions'_permittivity": {"r²SCAN+rVV10": [0.13, 0.21, 0.22], "PBEsol": [0.13, 0.21, 0.22], "LDA": [0.11, 0.22, 0.2]}, "the_cell's_lowest_and_highest_optical_vibration_per_cm": {"PBEsol": [54, 818]}, "gap_eV": {"r²SCAN+rVV10": 2.32, "PBEsol": 1.93, "LDA": 1.89, "HSE06": 3.47, "dielectric-dependent hybrid": 3.51}, "dielectric-dependent_hybrid's_share_of_exact_exchange": 0.174, "space_group": {"r²SCAN+rVV10": "Pmm2, with a polar distortion", "PBEsol": "Pmm2, with a polar distortion", "LDA": "Pmm2, with a polar distortion"}, "a_b_c_A": {"r²SCAN+rVV10": [3.976, 3.836, 3.837], "PBEsol": [3.984, 3.825, 3.826], "LDA": [3.91, 3.801, 3.802]}, "angles_deg": {"r²SCAN+rVV10": [90.0, 90.0, 90.0], "PBEsol": [90.0, 90.0, 90.0], "LDA": [90.0, 90.0, 90.0]}, "volume_per_formula_unit_A3": {"r²SCAN+rVV10": 58.52, "PBEsol": 58.31, "LDA": 56.49}, "mean_polar_shift_of_Ti_along_a_b_c_A": {"r²SCAN+rVV10": [-0.197, 0.0, 0.0], "PBEsol": [-0.208, 0.0, 0.0], "LDA": [-0.172, 0.0, 0.0]}, "polarisation_of_the_ions'_shifts_by_formal_charges_uC_per_cm2": {"r²SCAN+rVV10": 40.3, "PBEsol": 42.7, "LDA": 37.8}, "mean_angle_at_the_anions_that_join_octahedra_deg": {"r²SCAN+rVV10": 160.5, "PBEsol": 159.8, "LDA": 160.6}, "what_explains_them_in_r²SCAN+rVV10": {"by_element": {"Sr": {"mean_bond_A": 2.684, "shortest_bond_A": 2.461, "coordination": 10.5, "largest_shift_A": 0.14, "mean_PBEsol_born_charge_along_a_b_c_e": [2.7, 2.5, 2.52]}, "Y": {"mean_bond_A": 2.384, "shortest_bond_A": 2.358, "coordination": 8.0, "largest_shift_A": 0.76, "mean_PBEsol_born_charge_along_a_b_c_e": [3.58, 4.02, 3.99]}, "Ti": {"mean_bond_A": 1.925, "shortest_bond_A": 1.821, "coordination": 5.2, "largest_shift_A": 0.23, "mean_PBEsol_born_charge_along_a_b_c_e": [5.17, 6.78, 6.79]}, "O": {"largest_shift_A": 0.46, "mean_PBEsol_born_charge_along_a_b_c_e": [-2.58, -3.12, -3.12]}}, "framework's_bonds": {"ideal": 48, "lost": 0, "new": 0}, "valence_edge": {"over_the_mean_potential_at_the_oxygen_cores_eV": 122.41, "elements'_shares": {"O": 0.97}}, "conduction_edge": {"over_the_mean_potential_at_the_oxygen_cores_eV": 124.73, "elements'_shares": {"Ti": 0.95}}}, "changes": {"from": "perovskite SrTiO₃, stress-free", "1000 over the mean static permittivity": {"r²SCAN+rVV10": 15.2, "PBEsol": 13.4, "LDA": 15.5, "methods_agree_on_the_sign": "yes"}, "the permittivity between fields of ±1 MV/cm along the most polarisable axis": {"r²SCAN+rVV10": -162.3, "PBEsol": -188.9, "LDA": -120.6, "methods_agree_on_the_sign": "yes"}, "the gap, in eV": {"r²SCAN+rVV10": -0.06, "PBEsol": -0.19, "LDA": -0.09, "HSE06": -0.02, "dielectric-dependent hybrid": 0.09, "methods_agree_on_the_sign": "no"}}, "a_further_search": "A search three times as long as the first, from another seed, ended no more than 0.5 meV per formula unit lower in PBEsol.", "r²SCAN+rVV10_structure": {"cell_A": [[7.952, 0.0, 0.0], [0.0, 7.672, 0.0], [0.0, 0.0, 7.673]], "fractional_positions": {"Sr": "0.0029 0.0000 0.5000; 0.9937 0.5000 0.0000; 0.5035 0.0000 0.5000; 0.4974 0.5000 0.0000; 0.4949 0.5000 0.5000", "Y": "0.9223 0.5000 0.5000; 0.4155 0.0000 0.0000", "Ti": "0.2331 0.2555 0.2553; 0.2331 0.2555 0.7447; 0.2331 0.7445 0.2553; 0.2331 0.7445 0.7447; 0.7403 0.2377 0.2377; 0.7403 0.2377 0.7623; 0.7403 0.7623 0.2377; 0.7403 0.7623 0.7623", "O": "0.2389 0.2535 0.0000; 0.0096 0.2912 0.2928; 0.2388 0.0000 0.2478; 0.2908 0.2432 0.5000; 0.0096 0.2912 0.7072; 0.2388 0.0000 0.7522; 0.2389 0.7465 0.0000; 0.0096 0.7088 0.2928; 0.2906 0.5000 0.2490; 0.2908 0.7568 0.5000; 0.0096 0.7088 0.7072; 0.2906 0.5000 0.7510; 0.7896 0.2534 0.0000; 0.5115 0.2108 0.2092; 0.7826 0.0000 0.2747; 0.7298 0.2662 0.5000; 0.5115 0.2108 0.7908; 0.7826 0.0000 0.7253; 0.7896 0.7466 0.0000; 0.5115 0.7892 0.2092; 0.7347 0.5000 0.2485; 0.7298 0.7338 0.5000; 0.5115 0.7892 0.7908; 0.7347 0.5000 0.7515"}}, "notes_on_the_results": {"doubts": ["In r²SCAN+rVV10, PBEsol and the LDA the cell is polar, so its permittivity may be a frozen ferroelectric's, and far from that at room temperature."]}, "run_times": ["a search with the learned potential PET-MAD, 2 runs (39 atoms): 226 to 396 s each on 16 vCPUs (AMD EPYC, Intel Xeon).", "a search with the learned potential PET-MAD (39 atoms): 343 s on 32 vCPUs (AMD EPYC).", "PBEsol relaxation in VASP, 10 runs (39 atoms): 266 to 839 s each on 32 vCPUs (AMD EPYC, Intel Xeon).", "PBEsol forces on displaced atoms in VASP, 4 runs (39 atoms): 1,639 to 2,049 s each on 32 vCPUs (AMD EPYC, Intel Xeon).", "r²SCAN+rVV10 relaxation in VASP (39 atoms): 1,183 s on 32 vCPUs (Intel Xeon).", "PBEsol permittivity and Born charges by perturbation theory in VASP, 2 runs (39 atoms): 1,350 to 2,075 s each on 32 vCPUs (AMD EPYC).", "r²SCAN+rVV10 forces on displaced atoms in VASP, 4 runs (39 atoms): 796 to 1,677 s each on 32 vCPUs (AMD EPYC, Intel Xeon).", "r²SCAN+rVV10 relaxation under constant forces in VASP (39 atoms): 1,294 s on 32 vCPUs (AMD EPYC).", "r²SCAN+rVV10 levels on a fine mesh in VASP (39 atoms): 570 s on 32 vCPUs (Intel Xeon).", "PBEsol relaxation under constant forces in VASP (39 atoms): 246 s on 32 vCPUs (AMD EPYC).", "PBEsol levels on a fine mesh in VASP, 2 runs (39 atoms): 706 to 869 s each on 32 vCPUs (AMD EPYC).", "LDA relaxation in VASP (39 atoms): 386 s on 32 vCPUs (Intel Xeon).", "LDA forces on displaced atoms in VASP, 3 runs (39 atoms): 152 to 1,264 s each on 32 vCPUs (AMD EPYC, Intel Xeon).", "LDA permittivity and Born charges by perturbation theory in VASP (39 atoms): 2,589 s on 32 vCPUs (AMD EPYC).", "LDA relaxation under constant forces in VASP (39 atoms): 214 s on 32 vCPUs (AMD EPYC).", "LDA levels on a fine mesh in VASP (39 atoms): 464 s on 32 vCPUs (Intel Xeon).", "HSE06 single point in VASP (39 atoms): 857 s on 32 vCPUs (AMD EPYC).", "dielectric-dependent hybrid single point in VASP (39 atoms): 1,135 s on 32 vCPUs (AMD EPYC)."]}